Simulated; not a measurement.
{"formula": "C14H16Cl2N4O4", "space_group": "C2/c", "property": "orbital make-up of the electronic states", "method": {"name": "r²SCAN+rVV10, with Löwdin's projections of the states", "program": "our DFT code", "known_error": "In our tests on 61 crystals, our DFT code and VASP agreed within 0.05 eV on a centre and 1 point on a share nine times in ten, but another choice of orbitals often changes a share by 10 to 60% of itself, and typically moves a centre by 0.1 eV, or by 0.3 for an early metal's d and 0.7 for a metal's p."}, "notes": ["Our DFT code projects the states on free atoms' orbitals, made orthogonal by Löwdin's method, and our own script averages over energy, so counts and shares are approximate.", "A shell's centre is the mean energy of the middle 80% of its filled states, over all its element's atoms, and its marks are the means around their 10% and 90% points. Its count includes its share of the bonds, so a formally empty shell has one too.", "Energies are from the valence-band top, and states are counted down to −12 eV. A shell may have gaps between its marks, so its centre is a mean and needn't be a level. Weight in a distant band can pull a mark far out, and the centre too.", "The shares of the highest filled and the lowest empty state are means over any states that are degenerate with them. Those within 0.3 eV can differ, since a flatter band nearby can outweigh that state.", "The rest of the states lies in shells that aren't named, such as most elements' outer s, or in no orbital, as between the atoms.", "The remaining notes are on the crystal's structure and ground state.", "In a crystal of molecules, the gap in r²SCAN+rVV10 was typically 35 to 45% narrower than by G₀W₀ in our tests."], "caution": "Some of these results are doubtful; see the notes after them.", "structure": {"cell": {"a": 21.299, "b": 4.828, "c": 17.74, "beta": 121.92}, "sites": [["C", "8f", 0.0023, 0.0114, 0.2096], ["C", "8f", 0.0627, 0.2211, 0.6511], ["C", "8f", 0.0943, 0.4276, 0.5156], ["C", "8f", 0.1155, 0.4563, 0.9607], ["C", "8f", 0.1253, 0.4705, 0.1022], ["C", "8f", 0.1655, 0.2407, 0.9904], ["C", "8f", 0.1764, 0.255, 0.1293], ["H", "8f", 0.0301, 0.2001, 0.2088], ["H", "8f", 0.0526, 0.0012, 0.3506], ["H", "8f", 0.0542, 0.2608, 0.4919], ["H", "8f", 0.0932, 0.4678, 0.3939], ["H", "8f", 0.1293, 0.4495, 0.221], ["H", "8f", 0.183, 0.1355, 0.9505], ["H", "8f", 0.2027, 0.1648, 0.1952], ["H", "8f", 0.2333, -0.0118, 0.0982], ["O", "8f", 0.0411, 0.0466, 0.5934], ["O", "8f", 0.0448, 0.226, 0.7133], ["N", "8f", 0.1077, 0.4396, 0.6628], ["N", "8f", 0.1937, 0.1484, 0.0735], ["Cl", "8f", 0.1884, 0.2042, 0.3392]], "relaxed_in": "r²SCAN+rVV10", "starting_structure": "a measured one from the Crystallography Open Database"}, "values": {"filled_shells": {"C 2p": {"electrons_per_atom": 2.6, "centre_eV": -5.38, "lower_mark_eV": -9.9, "upper_mark_eV": -1.5}, "H 1s": {"electrons_per_atom": 0.6, "centre_eV": -6.16, "lower_mark_eV": -10.1, "upper_mark_eV": -3.0}, "O 2p": {"electrons_per_atom": 4.5, "centre_eV": -3.66, "lower_mark_eV": -7.8, "upper_mark_eV": -1.0}, "N 2p": {"electrons_per_atom": 3.5, "centre_eV": -6.1, "lower_mark_eV": -10.5, "upper_mark_eV": -1.0}, "Cl 3p": {"electrons_per_atom": 5.7, "centre_eV": -0.64, "lower_mark_eV": -1.1, "upper_mark_eV": -0.4}}, "shares_within_0.3_eV_of_the_valence_band_top_percent": {"C 2p": 46, "N 2p": 25, "Cl 3p": 16, "O 2p": 11, "H 1s": 1, "the rest": 1}, "shares_within_0.3_eV_of_the_conduction_band_bottom_percent": {"C 2p": 71, "N 2p": 22, "O 2p": 1, "the rest": 4}, "shares_of_the_highest_filled_state_percent": {"C 2p": 43, "Cl 3p": 24, "N 2p": 21, "O 2p": 10, "the rest": 1}, "shares_of_the_lowest_empty_state_percent": {"C 2p": 73, "N 2p": 21, "O 2p": 1, "the rest": 5}}, "ground_state": {"method": "r²SCAN+rVV10", "program": "our DFT code", "energy_above_hull_meV_per_atom": 211, "magnetic_order": "none"}, "notes_on_the_results": {"notes": ["What a shell has below the lowest energy that is counted, as in the 2s bands of N, O and F, is left out, so its count can be short. That limit may run through a band here, so the marks and centres of H 1s and N 2p may depend on it.", "The remaining notes are on the crystal's structure and ground state.", "Its volume ends 5% smaller than in the measured structure from which it began. The calculation leaves out thermal and zero-point expansion."]}, "run_times": {"this_property": ["Our DFT code, r²SCAN+rVV10 single point with density of states (80 atoms, 6×6×6 k-mesh, 12×12×12 k-mesh for the density of states): 7.4 min on 16 vCPUs (AMD EPYC)."]}}